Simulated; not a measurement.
{"formula": "C7H6MnN4O2", "space_group": "P2_1/c", "property": "magnetic ground state among collinear orders", "method": {"name": "r²SCAN+rVV10", "program": "dft", "known_error": "On insulators without a U in our tests, it told rightly whether a magnet has a net moment or is an antiferromagnet in 124 of 135, missed measured ordered moments by 0.4 μB on average, and gave an order to 9 of 22 that really have none. Its competing phases and elements may have used any of our builds. Put on one zero, their energies agreed within 0.13 meV per atom in nine of ten, but about one magnetic run in fifty ended in another state."}, "notes": ["The moments are spins alone, and a site's is that within a sphere whose radius is about 0.4 of its atom's shortest bond.", "A label such as N1 counts that element's sites, in the structure's order.", "r²SCAN makes azides too stable beside N₂. So an azide can seem stable though the real one would release energy by giving off N₂.", "Without a U, the gap in r²SCAN+rVV10 of a compound with moments on an open d shell can be several times too narrow."], "caution": "Some of these results are doubtful; see the notes after them.", "structure": {"cell": {"a": 9.204, "b": 10.963, "c": 7.8, "beta": 105.05}, "sites": [["Mn", "4e", 0.0175, 0.1276, 0.3774], ["C", "4e", 0.2261, 0.1999, 0.1414], ["C", "4e", 0.3265, 0.5935, 0.3536], ["C", "4e", 0.3805, 0.1623, 0.1416], ["C", "4e", 0.3868, 0.7011, 0.4388], ["C", "4e", 0.4121, 0.5215, 0.2689], ["C", "4e", 0.442, 0.0543, 0.2257], ["C", "4e", 0.4686, 0.2354, 0.0619], ["O", "4e", 0.1437, 0.124, 0.1945], ["O", "4e", 0.1831, 0.193, 0.5892], ["N", "4e", 0.0832, 0.6901, 0.6731], ["N", "4e", 0.0939, 0.6302, 0.7996], ["N", "4e", 0.1035, 0.5691, 0.927], ["N", "4e", 0.1779, 0.5573, 0.3488], ["H", "4e", 0.1459, 0.5862, 0.458], ["H", "4e", 0.1688, 0.0352, 0.8412], ["H", "4e", 0.3226, 0.7563, 0.5087], ["H", "4e", 0.3742, -0.003, 0.2881], ["H", "4e", 0.3631, 0.0613, 0.7027], ["H", "4e", 0.4215, 0.181, 0.4972]], "relaxed_in": "r²SCAN+rVV10", "starting_structure": "a measured one from the Crystallography Open Database"}, "values": {"magnetic_order": "antiferromagnetic", "kind_of_order_is_decided_in_this_method": true, "net_moment_μB_per_formula_unit": 0.0, "site_moments_μB": {"Mn": [4.01, -4.01], "N1": [0.04, -0.04]}, "list_of_orders": [{"order": "the ground state's order (spins opposed in none of the Mn–Mn pairs at 3.46 Å, all at 4.75 Å and none at 9.03 Å)", "energy_meV_per_magnetic_atom": -39}, {"order": "spins opposed in none of the Mn–Mn pairs at 3.46 Å, all at 4.75 Å and all at 9.03 Å", "energy_meV_per_magnetic_atom": -39}, {"order": "spins opposed in all of the Mn–Mn pairs at 3.46 Å, all at 4.75 Å and all at 9.03 Å", "energy_meV_per_magnetic_atom": -23}, {"order": "spins opposed in all of the Mn–Mn pairs at 3.46 Å, all at 4.75 Å and none at 9.03 Å", "energy_meV_per_magnetic_atom": -23}, {"order": "parallel spins", "energy_meV_per_magnetic_atom": 0}]}, "ground_state": {"method": "r²SCAN+rVV10", "program": "dft", "energy_above_hull_meV_per_atom": 226}, "notes_on_the_results": {"notes": ["By their coarse meshes of k-points, the list's energies can be several meV off.", "Its volume ends 6% smaller than in the measured structure from which it began.", "Spins are parallel out to 3.45 Å, and opposed in all of the Mn–Mn pairs at 4.73 Å and in all at 5.81 Å. The spins form (010) layers 2.8 Å apart, two up and two down.", "This is the lowest state found from 13 collinear starts. The list's distances and energies, per Mn, are from rougher runs with fewer k-points, on the structure relaxed from parallel spins. With the two compared states relaxed and with the full k-points, this state lies 41 meV per Mn below parallel spins. The list leaves out further states, from −21 up."]}}